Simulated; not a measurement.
{"formula": "YVO4", "space_group": "Cmcm", "property": "point defect", "of": {"defect": "Nd on Y's site"}, "method": {"name": "HSE06 supercell at one k-point, with the atoms held where r²SCAN left them after a search in PBEsol, and corrected for its size, with the 4f electrons of Nd held in the core, as many as Nd³⁺ has", "program": "VASP 6.6.1, with our DFT code for the band gap and the permittivities, and pydefect 0.10.1 for the correction", "known_error": "This sort of defect wasn't checked systematically, but donors' levels deeper than 0.1 eV were 0.3 eV from measured ones on average, and anion vacancies' 0.5 eV; any level at which the 4f shell of Nd gains or loses an electron is missing, and so is any charge that needs one."}, "notes": ["Charges from +4 to −2 were calculated, in a supercell of 72 atoms whose images lie 9.7 Å apart. There, at one mean-value k-point, away from Γ, VASP relaxed 22 defect structures with PBEsol, and then, with r²SCAN, the best at each charge that the defect held. A relaxation stops, often at its first step in the second functional, once it is predicted to gain under 4 meV more in the first or 8 meV in the second, and that gain is counted. One that runs out of steps may have up to 50 meV left. The size correction (after Kumagai and Oba) uses a static permittivity of 9.8 to 16.8 by axis.", "An electron that might trap itself beside it wasn't sought. This Nd has no valence electron left to give once the defect's charge is 0, so at +2 the further holes are on the host's atoms. Only the nearest neighbours are listed, so longer bonds may be left out.", "The remaining notes are on the crystal's structure and ground state.", "In our tests on thirteen oxides of pentavalent V, the gap in r²SCAN was from 13% narrower than the measured one to 30% wider, and more often wider."], "caution": "Some of these results are doubtful; see the notes after them.", "values": {"host_band_gap_eV": 4.88, "stable_charges": [2, 0], "further_charges_may_be_stable": true, "transition_levels": [{"charges": "+2/0", "above_valence_band_eV": 0.74, "below_conduction_band_eV": 4.14}]}, "structure": {"cell": {"a": 5.781, "b": 8.639, "c": 7.165}, "sites": [["Y", "4a", 0, 0, 0], ["V", "4c", 0, 0.3648, 0.25], ["O", "8f", 0, 0.2555, 0.0582], ["O", "8g", 0.2452, 0.9757, 0.25]], "relaxed_in": "r²SCAN", "starting_structure": "a calculated one from the Open Quantum Materials Database"}, "ground_state": {"method": "r²SCAN", "program": "our DFT code", "energy_above_hull_meV_per_atom": 97, "magnetic_order": "none"}, "notes_on_the_results": {"notes": ["VASP then ran HSE06 on four of the defect's structures and on the perfect cell, with the atoms held. Those are the states that were stable in r²SCAN or might become so, and the hybrid hasn't tested any other charge. The valence-band top is the perfect cell's highest level, moved by r²SCAN's step from its k-point to the true top, and the gap of 4.9 eV is HSE06's by our DFT code.", "A charge of +3 isn't counted, since in r²SCAN the last carrier at +3 lies on the host, and is repelled by the defect.", "As the Fermi level rises through the gap, the defect's charge seems to go from +3 to +2, then 0. (+3/+2) isn't settled, and came out 0.22 eV above the valence-band top and 4.66 eV below the conduction-band bottom. (+2/0) lies 0.74 eV above the valence-band top and 4.14 eV below the conduction-band bottom. It takes more than one electron at once (negative U), and there the charge +1 lies 0.42 eV higher. No negative state was found to be stable in the gap.", "Counting from the valence-band top, the study from r²SCAN's energies, in the same gap, has (+3/+2) at 0.24 eV; (+2/0) at 0.75 eV. Not all of that study's levels are settled.", "At a charge of 0, it has 6 O at 2.35 to 2.38 Å, where Y had 6 O at 2.25 to 2.29 Å. At a charge of +2, it has 7 O at 2.39 to 2.69 Å, where Y had 6 O at 2.25 to 2.29 Å (of which 1 O is now 3.14 Å away), and lies 0.9 Å off the site, and one O atom has moved 1.1 Å away from the defect's site, and two O have formed a bond of 1.47 Å. At a charge of +3, with one unpaired electron and 84% of the atoms' spin on two O, it has 8 O at 2.39 to 2.77 Å, where Y had 6 O at 2.25 to 2.29 Å (of which 1 O is now 3.06 Å away), and lies 1.0 Å off the site, and 2 O atoms have moved 0.9 to 1.2 Å off their sites, and two O have formed a bond of 1.34 Å.", "At a charge of +1, HSE06 leaves a force of 1.6 eV/Å, net of any in the perfect cell, on an atom of a localised state that misses being stable by 0.42 eV, so that state might gain up to some tenths of an eV by relaxing.", "The 4f electrons of Nd are held in the core, so any band edge, level or trapping that they would bring is left out. That near the valence-band top, and at so high a charge, (+3/+2) may not lie in the gap at all, given the error of the correction for the cell's size.", "In the study in r²SCAN, but for the move of the valence-band top to HSE06's, the last hole at a charge of +2 is bound hardly more deeply, if at all, than one that traps itself in the perfect crystal, which gains 0.57 eV with its self-interaction avoided. So it may belong or pass to the host, and that charge may not be stable. In such a compound of V, HSE06's gap may be too wide as well as too narrow, and the levels' depths err with it.", "The remaining notes are on the crystal's structure and ground state.", "The crystal lies 97 meV per atom above another structure of this formula, a measured one (COD 9009764) in space group I4_1/amd."]}, "run_times": {"this_property": ["Our DFT code, r²SCAN single point (12 atoms, 48 k-points): 8 s on 4 vCPUs (Intel Xeon).", "Our DFT code, HSE06 single point with band energies (12 atoms, 32 k-points, bands at 1 k-point): 20 s on 16 vCPUs (AMD EPYC).", "Our DFT code, r²SCAN single point with band energies (12 atoms, 120 k-points, bands at 4 k-points): 14 s on 4 vCPUs (Intel Xeon).", "Our DFT code, r²SCAN DFPT Γ-point phonons, permittivity and Born charges with their ground state (12 atoms, 48 k-points, further k-points of its own for the field's response): 18 s on 16 vCPUs (AMD EPYC).", "pydefect, finite-size charge corrections, 27 runs: 2 to 8 s each on 4 vCPUs (AMD EPYC), summing to 83 s.", "Its runs, timed or not, include those on the perfect crystal, and the semilocal search for the defect's structures."]}}